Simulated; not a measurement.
{"material": "amorphous Si₀.₅Ti₀.₅O₁.₂₂N₀.₅₂ on InGaP₂", "family": "amorphous insulators on silicon, germanium and other cubic channels", "design": {"channel": "InGaP2", "host": "Ti", "guest": "Si", "share": 0.5, "nitrogen": 0.3}, "what": "one cell of amorphous Si₀.₅Ti₀.₅O₁.₂₂N₀.₅₂", "formula": "Ti21N22O51Si21", "method": "Quenched from the melt with the learned potential PET-MAD, which also gave the vibrations, and relaxed with its cell in r²SCAN (our DFT code). The gap with vibrations is from one snapshot, so its difference from the gap at rest is noisy. A gap is at Γ. It passes over one filled level for every 20 anions, and up to as many empty ones that are spread over fewer than ten atoms. The optical permittivity is from r²SCAN in VASP.", "check_against_measurements": {"summary": "This method failed its check, against internal photoemission from one group on 12 channels and photoemission from seven groups on silicon. Between channels, a change in the insulator's conduction edge over the channel's valence edge was 0.68 eV off (root mean square), where 0.5 was allowed and predicting no change gives 0.70. A change of insulator was 0.69 eV off for electrons, against 0.64, and 0.87 for holes, against 0.92. Without silica, both were about twice as far off as predicting no change. Against internal photoemission, the conduction edges of insulators other than silica lay 0.5 eV too low on silicon, on average, and 0.5 eV too high on germanium. Barriers for holes were 0.7 eV too high on average, and Al₂O₃'s and HfO₂'s on silicon 0.9 to 2.3 eV too high. Nine of the alloy channels weren't compared, SiGe among them. The channel's gap, which the barrier for electrons subtracts, is unchecked, as are the density, the permittivity and the bonds.", "properties": {}}, "caveats": ["By our own rule, a cell is partly crystallised if its cations' strongest Bragg peak is over half a perfect crystal's. Glassy ones have 0.15 to 0.4 of it, and some lie between.", "The hybrid's gaps of these glasses can miss those of real films by about 2 eV either way. Silica's is 9.9 eV against a measured 8.9 (Afanas'ev and Stesmans, 2000)."], "quench_ps": 13.8, "partly_crystallised": false, "density_g_cm3": 2.694, "optical_permittivity_zz": 3.715, "gap_ev": {"r2scan": 2.766, "hse06": 3.774, "dielectric_dependent_pbe0": 4.698, "dielectric_dependent_pbe0_with_vibrations": 4.689}, "cations": {"Si": {"anions_around": 4.0, "median_bond_angstrom": 1.643}, "Ti": {"anions_around": 4.81, "median_bond_angstrom": 1.895}}, "largest_force_left_ev_angstrom": 0.041, "structure_from_learned_potential": {"lattice_angstrom": [[11.867, 0.0, 0.0], [0.0, 11.867, 0.0], [0.0, 0.0, 11.867]], "sites_fractional": [["N", 0.5695, 0.6665, 0.7399], ["O", 0.9803, 0.2154, 0.0291], ["O", 0.7263, 0.8317, 0.2988], ["N", 0.2655, 0.8912, 0.9239], ["Si", 0.2148, 0.0106, 0.1827], ["Si", 0.0157, 0.1465, 0.9155], ["Si", 0.4423, 0.738, 0.5145], ["Ti", 0.3948, 0.818, 0.249], ["N", 0.5592, 0.6593, 0.0476], ["O", 0.0374, 0.0849, 0.627], ["O", 0.1635, 0.913, 0.7019], ["Ti", 0.3867, 0.9936, 0.9889], ["O", 0.6372, 0.9769, 0.4784], ["O", 0.2378, 0.1384, 0.7047], ["Si", 0.3265, 0.2846, 0.367], ["Ti", 0.7854, 0.2066, 0.9103], ["Si", 0.1899, 0.2635, 0.7556], ["O", 0.0304, 0.6314, 0.3531], ["O", 0.1414, 0.9148, 0.1181], ["Si", 0.9403, 0.2727, 0.1477], ["O", 0.649, 0.524, 0.2102], ["Si", 0.4411, 0.584, 0.0045], ["O", 0.3502, 0.1482, 0.3705], ["Si", 0.5047, 0.353, 0.9436], ["O", 0.1804, 0.5289, 0.5093], ["N", 0.0304, 0.7329, 0.9392], ["Si", 0.3125, 0.448, 0.1787], ["O", 0.5492, 0.9904, 0.0584], ["O", 0.8379, 0.3525, 0.8874], ["O", 0.6316, 0.9364, 0.7021], ["N", 0.3118, 0.0873, 0.1007], ["O", 0.8571, 0.9582, 0.1559], ["O", 0.6673, 0.1455, 0.8375], ["Si", 0.5418, 0.6053, 0.1818], ["O", 0.3987, 0.5116, 0.6862], ["N", 0.5884, 0.7463, 0.5148], ["N", 0.129, 0.7779, 0.4996], ["O", 0.9531, 0.5424, 0.8255], ["O", 0.8947, 0.1689, 0.2251], ["Ti", 0.9884, 0.7541, 0.4312], ["Ti", 0.5797, 0.8214, 0.0248], ["Ti", 0.5644, 0.5132, 0.7577], ["O", 0.2112, 0.0114, 0.5128], ["Ti", 0.7264, 0.4546, 0.0918], ["N", 0.2628, 0.3735, 0.8091], ["O", 0.029, 0.555, 0.1152], ["O", 0.7699, 0.1352, 0.0449], ["N", 0.3298, 0.7722, 0.6], ["Ti", 0.6641, 0.6502, 0.6121], ["O", 0.5044, 0.1615, 0.192], ["Ti", 0.4513, 0.486, 0.5435], ["Si", 0.3536, 0.7831, 0.9581], ["Ti", 0.3053, 0.5134, 0.8162], ["O", 0.8706, 0.7413, 0.5344], ["N", 0.3484, 0.3159, 0.228], ["O", 0.0587, 0.0189, 0.9348], ["O", 0.5484, 0.1233, 0.6302], ["O", 0.7663, 0.7346, 0.7174], ["Ti", 0.6293, 0.8121, 0.7963], ["Si", 0.6469, 0.0309, 0.6036], ["O", 0.7198, 0.5042, 0.7939], ["Ti", 0.205, 0.378, 0.5233], ["O", 0.6264, 0.3652, 0.0089], ["Ti", 0.1818, 0.6124, 0.3782], ["O", 0.4787, 0.8302, 0.897], ["O", 0.0003, 0.7245, 0.7085], ["N", 0.3904, 0.8323, 0.093], ["O", 0.5183, 0.3037, 0.8148], ["Ti", 0.1152, 0.882, 0.9703], ["O", 0.2178, 0.4307, 0.0758], ["N", 0.4619, 0.4836, 0.9042], ["N", 0.6006, 0.5014, 0.595], ["Ti", 0.8979, 0.0629, 0.6886], ["Si", 0.8315, 0.4883, 0.8711], ["O", 0.894, 0.9122, 0.6934], ["O", 0.1064, 0.2238, 0.8545], ["Si", 0.0407, 0.6507, 0.8206], ["O", 0.274, 0.9473, 0.2928], ["N", 0.899, 0.131, 0.8318], ["O", 0.1353, 0.0995, 0.25], ["O", 0.2674, 0.7378, 0.322], ["Si", 0.3898, 0.2099, 0.136], ["Si", 0.112, 0.4602, 0.1628], ["Ti", 0.1865, 0.7639, 0.652], ["Si", 0.8475, 0.8483, 0.2365], ["Si", 0.8827, 0.7812, 0.6652], ["Si", 0.1655, 0.0368, 0.6446], ["N", 0.4241, 0.849, 0.4234], ["N", 0.2079, 0.5023, 0.2673], ["N", 0.4227, 0.5287, 0.1409], ["Ti", 0.5298, 0.1533, 0.7803], ["Si", 0.5654, 0.0411, 0.1863], ["O", 0.5133, 0.7072, 0.2688], ["N", 0.3288, 0.6473, 0.9431], ["Ti", 0.6, 0.859, 0.3919], ["N", 0.1795, 0.272, 0.4078], ["N", 0.6953, 0.828, 0.9306], ["O", 0.1695, 0.6276, 0.7702], ["O", 0.5189, 0.937, 0.2629], ["N", 0.3674, 0.3646, 0.478], ["Si", 0.8052, 0.0835, 0.1654], ["O", 0.9461, 0.8597, 0.3312], ["O", 0.421, 0.2759, 0.0192], ["O", 0.4114, 0.6112, 0.4657], ["O", 0.6895, 0.068, 0.2348], ["Ti", 0.9331, 0.6526, 0.0476], ["O", 0.0421, 0.3477, 0.197], ["O", 0.8743, 0.7416, 0.155], ["Ti", 0.2661, 0.86, 0.4418], ["Ti", 0.2005, 0.1186, 0.3891], ["O", 0.7707, 0.0923, 0.6097], ["O", 0.832, 0.3568, 0.1383], ["O", 0.4311, 0.0746, 0.8676], ["O", 0.1318, 0.3182, 0.6429], ["N", 0.8135, 0.5527, 0.0002]]}, "structure_after_r2scan": {"lattice_angstrom": [[11.732, -0.342, 0.175], [-0.342, 11.849, -0.19], [0.175, -0.19, 12.07]], "sites_fractional": [["N", 0.5721, 0.6722, 0.7392], ["O", 0.9771, 0.2254, 0.0146], ["O", 0.7236, 0.8302, 0.3026], ["N", 0.2608, 0.8808, 0.9291], ["Si", 0.212, 0.0017, 0.1927], ["Si", 0.019, 0.1384, 0.9142], ["Si", 0.4402, 0.7435, 0.5153], ["Ti", 0.3928, 0.8174, 0.247], ["N", 0.5609, 0.6677, 0.045], ["O", 0.0535, 0.0955, 0.6202], ["O", 0.1669, 0.9245, 0.7042], ["Ti", 0.3814, 0.9914, 0.9939], ["O", 0.6423, 0.9868, 0.4772], ["O", 0.2577, 0.1482, 0.6947], ["Si", 0.322, 0.2881, 0.3654], ["Ti", 0.7934, 0.1952, 0.91], ["Si", 0.2, 0.2632, 0.7556], ["O", 0.0222, 0.6241, 0.3575], ["O", 0.1361, 0.9041, 0.1262], ["Si", 0.9344, 0.2738, 0.1375], ["O", 0.6505, 0.5357, 0.2027], ["Si", 0.4435, 0.5837, 0.0021], ["O", 0.3422, 0.1523, 0.3686], ["Si", 0.4987, 0.3537, 0.9407], ["O", 0.1717, 0.5252, 0.5058], ["N", 0.0269, 0.7306, 0.9426], ["Si", 0.3121, 0.4445, 0.1761], ["O", 0.5426, 0.9959, 0.0597], ["O", 0.8314, 0.3462, 0.881], ["O", 0.6359, 0.9432, 0.6987], ["N", 0.3082, 0.0828, 0.109], ["O", 0.8598, 0.9504, 0.1644], ["O", 0.6666, 0.1421, 0.8429], ["Si", 0.5438, 0.6119, 0.1749], ["O", 0.4009, 0.506, 0.6826], ["N", 0.5877, 0.7579, 0.5149], ["N", 0.1213, 0.7786, 0.5067], ["O", 0.9542, 0.5378, 0.8214], ["O", 0.8994, 0.1662, 0.2126], ["Ti", 0.9829, 0.7466, 0.437], ["Ti", 0.578, 0.8304, 0.0215], ["Ti", 0.5712, 0.5212, 0.7534], ["O", 0.22, 0.0099, 0.5121], ["Ti", 0.7227, 0.4503, 0.0926], ["N", 0.2646, 0.3773, 0.8181], ["O", 0.0368, 0.5556, 0.1108], ["O", 0.7797, 0.1114, 0.0363], ["N", 0.328, 0.7782, 0.6025], ["Ti", 0.6697, 0.6667, 0.6034], ["O", 0.5043, 0.1682, 0.1916], ["Ti", 0.4555, 0.4917, 0.5415], ["Si", 0.3479, 0.7775, 0.9631], ["Ti", 0.3101, 0.5174, 0.816], ["O", 0.8622, 0.7191, 0.5444], ["N", 0.3448, 0.317, 0.2285], ["O", 0.0527, 0.0159, 0.9516], ["O", 0.5554, 0.1252, 0.6345], ["O", 0.765, 0.7496, 0.7254], ["Ti", 0.6282, 0.8231, 0.7957], ["Si", 0.6542, 0.0375, 0.6031], ["O", 0.7209, 0.5051, 0.7962], ["Ti", 0.2028, 0.3796, 0.5267], ["O", 0.6192, 0.37, 0.0067], ["Ti", 0.1736, 0.6055, 0.3777], ["O", 0.476, 0.8283, 0.8995], ["O", 0.9971, 0.7305, 0.7185], ["N", 0.3845, 0.8308, 0.0949], ["O", 0.512, 0.2936, 0.8177], ["Ti", 0.1095, 0.8799, 0.9794], ["O", 0.2194, 0.423, 0.0751], ["N", 0.4664, 0.4846, 0.8988], ["N", 0.6094, 0.5162, 0.589], ["Ti", 0.9089, 0.0665, 0.6782], ["Si", 0.8298, 0.4822, 0.8696], ["O", 0.9081, 0.9148, 0.662], ["O", 0.1214, 0.2032, 0.8503], ["Si", 0.039, 0.6522, 0.8204], ["O", 0.2731, 0.9399, 0.2953], ["N", 0.9061, 0.1199, 0.8268], ["O", 0.1291, 0.0842, 0.2636], ["O", 0.262, 0.7335, 0.3275], ["Si", 0.3885, 0.2106, 0.1381], ["Si", 0.1131, 0.4614, 0.1579], ["Ti", 0.1844, 0.7726, 0.6559], ["Si", 0.8496, 0.8426, 0.2438], ["Si", 0.8854, 0.7816, 0.6666], ["Si", 0.1772, 0.0429, 0.6416], ["N", 0.4231, 0.8482, 0.423], ["N", 0.2072, 0.5027, 0.2623], ["N", 0.4257, 0.5263, 0.1341], ["Ti", 0.53, 0.146, 0.7837], ["Si", 0.5606, 0.0472, 0.1864], ["O", 0.5087, 0.7112, 0.2639], ["N", 0.3284, 0.6395, 0.947], ["Ti", 0.5979, 0.8665, 0.3921], ["N", 0.1747, 0.2714, 0.4123], ["N", 0.694, 0.8488, 0.9272], ["O", 0.1694, 0.6378, 0.7686], ["O", 0.5149, 0.9419, 0.2629], ["N", 0.3662, 0.3711, 0.474], ["Si", 0.8086, 0.0734, 0.159], ["O", 0.9437, 0.8523, 0.3412], ["O", 0.4151, 0.2751, 0.0211], ["O", 0.4089, 0.6133, 0.4715], ["O", 0.6889, 0.0707, 0.228], ["Ti", 0.9363, 0.6472, 0.0532], ["O", 0.0345, 0.3513, 0.1929], ["O", 0.8763, 0.7348, 0.1623], ["Ti", 0.2645, 0.858, 0.4408], ["Ti", 0.1916, 0.117, 0.3977], ["O", 0.7816, 0.1016, 0.6091], ["O", 0.822, 0.347, 0.1313], ["O", 0.4268, 0.0664, 0.8723], ["O", 0.1394, 0.3193, 0.6513], ["N", 0.8156, 0.5458, 0.0004]]}, "run_times": ["r²SCAN and HSE06 on the channel's crystal in our DFT code (8 atoms): 85 s on 16 vCPUs (Intel Xeon).", "melt, quench and vibrations of the glass with PET-MAD, 6 runs (115 atoms): 1,496 to 3,101 s each on 4 vCPUs (AMD EPYC).", "r²SCAN relaxation of the glass in our DFT code, 6 runs (115 atoms): 349 to 1,073 s each on 16 vCPUs (Intel Xeon).", "levels of the glass in our DFT code, once with HSE06 and twice with dielectric-dependent PBE0, 6 runs (115 atoms): 582 to 804 s each on 16 vCPUs (Intel Xeon).", "melt and quench of the insulator on the channel with PET-MAD, 10 runs (241 atoms): 625 to 1,534 s each on 16 vCPUs (AMD EPYC, Intel Xeon).", "r²SCAN relaxation of the stack in our DFT code, 10 runs (241 atoms): 265 to 491 s each on 16 vCPUs (Intel Xeon)."]}